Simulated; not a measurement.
{"formula": "C10H16CoO10", "space_group": "P-1", "property": "Bader charges", "method": {"name": "r²SCAN+U+rVV10 (U = 2.3 eV on Co), with Bader's analysis of the density", "program": "our DFT code", "known_error": "In our tests on over 100 crystals, our DFT code's and VASP's mean charges of an element differed by 0.01 e in the median, and by about 0.3 e at most, in perchlorates, where our DFT code's match a calculation with all the electrons."}, "notes": ["Sites are numbered by element in the order of the structure's list, and are given only where an element's atoms differ by 0.05 e or more.", "A Bader charge is not an oxidation state: in a salt it's usually smaller, and in an alloy it also counts how the atoms share the space.", "Our own script averages the atoms' charges, and gives any maximum of the density on a bond between two like atoms of a non-metal or metalloid to those atoms.", "The remaining notes are on the crystal's structure and ground state.", "In our tests on oxides, the gap in r²SCAN with a U missed measured ones by 0.5 eV on average, and was about as often too wide as too narrow.", "r²SCAN+U+rVV10 can choose the wrong magnetic order, or give one to a crystal that really has none."], "caution": "The crystal's structure or ground state is in some doubt; see the notes after the results.", "structure": {"cell": {"a": 4.816, "b": 5.573, "c": 11.721, "alpha": 93.82, "beta": 93.57, "gamma": 95.48}, "sites": [["Co", "1a", 0, 0, 0], ["H", "2i", 0.0329, 0.7011, 0.6459], ["H", "2i", 0.1594, 0.6915, 0.842], ["H", "2i", 0.2137, 0.366, 0.9232], ["H", "2i", 0.2794, 0.7268, 0.3897], ["H", "2i", 0.3344, 0.3673, 0.5108], ["H", "2i", 0.3951, 0.916, 0.849], ["H", "2i", 0.4528, 0.2943, 0.0132], ["H", "2i", 0.4963, 0.5691, 0.2988], ["C", "2i", 0.018, 0.8324, 0.5819], ["C", "2i", 0.1903, 0.2054, 0.5066], ["C", "2i", 0.1875, 0.7521, 0.2109], ["C", "2i", 0.2096, 0.0376, 0.5893], ["C", "2i", 0.3945, 0.7362, 0.3122], ["O", "2i", 0.0301, 0.3926, 0.7954], ["O", "2i", 0.2628, 0.8206, 0.8926], ["O", "2i", 0.2489, 0.9081, 0.1408], ["O", "2i", 0.2556, 0.3192, 1.0019], ["O", "2i", 0.4059, 0.0589, 0.6792]], "relaxed_in": "r²SCAN+U+rVV10 (U = 2.3 eV on Co)", "starting_structure": "a measured one from the Crystallography Open Database"}, "values": {"mean_charges_e": {"Co": 1.48, "H": 0.35, "C": 0.54, "O": -1.25}, "charges_of_unlike_sites_e": {"H1": 0.08, "H2": 0.64, "H3": 0.64, "H4": 0.07, "H5": 0.04, "H6": 0.65, "H7": 0.63, "H8": 0.07, "C1": -0.02, "C2": -0.02, "C3": 1.76, "C4": 0.51, "C5": 0.47, "O1": -1.29, "O2": -1.26, "O3": -1.28, "O4": -1.25, "O5": -1.17}, "mean_basin_volumes_Å3": {"Co": 9.2, "H": 4.0, "C": 8.4, "O": 15.2}}, "ground_state": {"method": "r²SCAN+U+rVV10", "program": "our DFT code", "energy_above_hull_meV_per_atom": 147, "magnetic_order": "ferromagnetic", "kind_of_order_is_decided_in_this_method": false}, "notes_on_the_results": {"notes": ["The remaining notes are on the crystal's structure and ground state.", "Its volume ends 6% smaller than in the measured structure from which it began. The calculation leaves out thermal and zero-point expansion.", "The lowest calculated mixture of competing phases rests on the fitted energy of Co, with which that metal's compounds are usually off by 0.1 eV for each of its atoms, and seldom by over 0.3. Alloys and other metal-rich compounds of Co are left out in r²SCAN+U+rVV10, and one of them might lower the mixture.", "The magnetic order is undecided, since the lowest states are too close to rank with confidence."]}, "run_times": {"this_property": ["Our DFT code, r²SCAN+U+rVV10 single point with Bader charges (37 atoms, 144 k-points, spin-polarised): 1.8 min on 16 vCPUs (AMD EPYC)."]}}